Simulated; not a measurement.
{"formula": "Cu2Ag8In", "space_group": "C2/m", "property": "orbital make-up of the electronic states", "method": {"name": "r²SCAN, with Löwdin's projections of the states", "program": "our DFT code", "known_error": "In our tests on 61 crystals, our DFT code and VASP agreed within 0.05 eV on a centre and 1 point on a share nine times in ten, but another choice of orbitals often changes a share by 10 to 60% of itself, and typically moves a centre by 0.1 eV, or by 0.3 for an early metal's d and 0.7 for a metal's p."}, "notes": ["Our DFT code projects the states on free atoms' orbitals, made orthogonal by Löwdin's method, and our own script averages over energy, so counts and shares are approximate.", "A shell's centre is the mean energy of the middle 80% of its filled states, over all its element's atoms, and its marks are the means around their 10% and 90% points. Its count includes its share of the bonds, so a formally empty shell has one too.", "Energies are from the Fermi level, and states are counted down to −12 eV, or −17 for In 5s and In 5p. A shell may have gaps between its marks, so its centre is a mean and needn't be a level. Weight in a distant band can pull a mark far out, and the centre too.", "Densities of states are of both spins, and are converged to about 5%, except beside narrow peaks and in dips. Those at the Fermi level are averaged over about 0.1 eV, so beside a steep edge they take in its tail.", "These states are calculated without spin–orbit coupling, which would split In 5p."], "caution": "Some of these results are doubtful; see the notes after them.", "structure": {"cell": {"a": 14.48, "b": 4.091, "c": 6.457, "beta": 106.5}, "sites": [["Cu", "4i", 0.2723, 0, 0.3661], ["Ag", "4i", 0.1004, 0, 0.4664], ["Ag", "4i", 0.1844, 0, 0.9186], ["Ag", "4i", 0.3542, 0, 0.7937], ["Ag", "4i", 0.4504, 0, 0.2755], ["In", "2a", 0, 0, 0]], "relaxed_in": "r²SCAN", "starting_structure": "a calculated one from the Alexandria database"}, "values": {"filled_shells": {"Cu 3d": {"electrons_per_atom": 9.8, "centre_eV": -2.42, "lower_mark_eV": -3.7, "upper_mark_eV": -1.9}, "Ag 4d": {"electrons_per_atom": 9.8, "centre_eV": -5.0, "lower_mark_eV": -6.2, "upper_mark_eV": -3.6}, "In 5s": {"electrons_per_atom": 1.4, "centre_eV": -5.93, "lower_mark_eV": -8.4, "upper_mark_eV": -1.1}, "In 5p": {"electrons_per_atom": 2.6, "centre_eV": -3.38, "lower_mark_eV": -6.5, "upper_mark_eV": -0.5}}, "states_at_the_fermi_level_per_eV_per_atom": 0.27, "mean_states_per_eV_per_atom_in_ranges_from_the_fermi_level": {"−1.5 to 0 eV": 0.29, "−0.3 to 0 eV": 0.26, "0 to 0.3 eV": 0.27, "0 to 1.5 eV": 0.26}, "shares_at_the_fermi_level_percent": {"In 5p": 18, "Ag 4d": 12, "Cu 3d": 6, "In 5s": 4, "the rest": 60}, "states_at_the_fermi_level_per_eV_per_atom_of_its_element": {"Cu 3d": 0.084, "Ag 4d": 0.043, "In 5s": 0.13, "In 5p": 0.52}}, "ground_state": {"method": "r²SCAN", "program": "our DFT code", "energy_above_hull_meV_per_atom": 69, "magnetic_order": "none"}, "notes_on_the_results": {"notes": ["Within 1.5 eV of the Fermi level the density of states, per eV and atom and averaged over about 0.1 eV, is highest (0.31) at the lower end of that range. Within 1.5 eV of the Fermi level it is lowest (0.24) at +0.95 eV.", "The rest of the states lies in shells that aren't named, such as most elements' outer s, or in no orbital, as between the atoms. At the Fermi level it is so large that the named shells are a poor description. Most metals' empty p shells aren't projected on, so their neighbours' counts and shares take in part of that weight."]}, "run_times": {"this_property": ["Our DFT code, r²SCAN single point with density of states (11 atoms, 486 k-points, 3,179-point k-mesh for the density of states): 58 s on 16 vCPUs (AMD EPYC)."]}}